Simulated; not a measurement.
{"series": "on α-cristobalite SiO₂(101) with 4.9 single silanols per nm²: first a precursor of Al binds at O–H and loses H as H₂; and in this step NH₃ replaces the grafted group's H with NH₂, releasing H₂", "what_changes": "the rest of the precursor", "about": "These values are gathered from the members' own records, and the series may have further members that aren't given here. A pair of members is compared in the methods that have both. The methods disagree on it if two put it in opposite orders, each by more than any stated margin, and it's otherwise too close to tell if one is within that margin. Signs are counted likewise. A percentage is null where the mean size is within the margin. Agreement between methods doesn't show that they're right.", "quantities": [{"quantity": "the barrier from the lowest earlier minimum on the surface to the saddle, in eV", "methods_and_checks": ["Plane-wave PAW DFT on slabs in VASP 6.6.1, with no zero-point terms. A learned potential proposed the structures, r²SCAN+rVV10 converged them, and any other method is a single point on those. This sort of step missed our check against measurements. Against 4 measured apparent activation energies, of silanes with silica's OH and of water with Al–CH₃, with zero-point terms added, r²SCAN+rVV10 was off by 0.27 eV on average (31% of their mean size), and too low in 2. On the same structures the error was 0.26 eV (30%) in HSE06-D3(BJ), 0.28 eV (33%) in rev-vdW-DF2, 0.48 eV (56%) in RPBE. Of 5 differences over 0.3 eV between those cases, r²SCAN+rVV10 had the right sign in 3, and was off by 0.45 eV (55%) on average. One reference was measured in supercritical CO₂, and one is our slope through two measured rates. No barrier of a metal precursor, or on a nitride, was checked. As a rough test of energies, one molecule's ligand exchanges in r²SCAN+rVV10 released this share of a whole cycle's measured heat, which includes the film's condensation: 72% for Al₂O₃. These checks, and any counts of repeated searches, are from calculations in our DFT code, another code. On our DFT code's structures for 81 cases, VASP's barriers and energies differed from that code's by a mean 0.016 eV in r²SCAN+rVV10 (1.4% of their mean size), by 0.009 eV or less in HSE06-D3(BJ) and RPBE (under 1%), and by 0.031 eV in rev-vdW-DF2 (3%). In the 38 quickest of 64 cases that were repeated whole, r²SCAN+rVV10's values differed by a median 0.013 eV (1%). But three of those searches ended with another path or site, and had values up to fourfold, or 1.5 eV, apart. RPBE has no dispersion term, so can put a state that dispersion binds, as it does a large adsorbed molecule, far too high. The methods' agreement is therefore also counted without it."], "members": [{"member": "AlH₃(NEtMe₂)", "note": "Its own record lists a doubt.", "r²SCAN+rVV10": 0.59, "HSE06-D3(BJ)": 0.67, "rev-vdW-DF2": 0.58, "RPBE": 0.75}, {"member": "AlH₃(NMe₃)", "note": "Its own record lists a doubt.", "r²SCAN+rVV10": 0.47, "HSE06-D3(BJ)": 0.5, "rev-vdW-DF2": 0.48, "RPBE": 0.6}], "agreement": {"margin": 0.03, "all methods but RPBE": {"on_each_member's_sign": {"agree": 2, "disagree": 0}, "on_each_pair's_order": {"agree": 1, "disagree": 0}}, "all methods": {"on_each_member's_sign": {"agree": 2, "disagree": 0}, "on_each_pair's_order": {"agree": 1, "disagree": 0}}, "HSE06-D3(BJ) against r²SCAN+rVV10": {"on_each_member's_sign": {"agree": 2, "disagree": 0}, "on_each_pair's_order": {"agree": 1, "disagree": 0}, "mean_difference": 0.055, "mean_absolute_difference_as_percent_of_the_mean_size": 10.4, "mean_absolute_difference_in_changes_between_members_as_percent_of_their_mean_size": 41.7}, "rev-vdW-DF2 against r²SCAN+rVV10": {"on_each_member's_sign": {"agree": 2, "disagree": 0}, "on_each_pair's_order": {"agree": 1, "disagree": 0}, "mean_difference": 0.0, "mean_absolute_difference_as_percent_of_the_mean_size": 1.9, "mean_absolute_difference_in_changes_between_members_as_percent_of_their_mean_size": 16.7}, "RPBE against r²SCAN+rVV10": {"on_each_member's_sign": {"agree": 2, "disagree": 0}, "on_each_pair's_order": {"agree": 1, "disagree": 0}, "mean_difference": 0.145, "mean_absolute_difference_as_percent_of_the_mean_size": 27.4, "mean_absolute_difference_in_changes_between_members_as_percent_of_their_mean_size": 25.0}}}, {"quantity": "the largest rise on the whole way from the reactants to the products, any desorption included, in eV", "methods_and_checks": ["Plane-wave PAW DFT on slabs in VASP 6.6.1, with no zero-point terms. A learned potential proposed the structures, r²SCAN+rVV10 converged them, and any other method is a single point on those. This sort of step missed our check against measurements. Against 4 measured apparent activation energies, of silanes with silica's OH and of water with Al–CH₃, with zero-point terms added, r²SCAN+rVV10 was off by 0.27 eV on average (31% of their mean size), and too low in 2. On the same structures the error was 0.26 eV (30%) in HSE06-D3(BJ), 0.28 eV (33%) in rev-vdW-DF2, 0.48 eV (56%) in RPBE. Of 5 differences over 0.3 eV between those cases, r²SCAN+rVV10 had the right sign in 3, and was off by 0.45 eV (55%) on average. One reference was measured in supercritical CO₂, and one is our slope through two measured rates. No barrier of a metal precursor, or on a nitride, was checked. As a rough test of energies, one molecule's ligand exchanges in r²SCAN+rVV10 released this share of a whole cycle's measured heat, which includes the film's condensation: 72% for Al₂O₃. These checks, and any counts of repeated searches, are from calculations in our DFT code, another code. On our DFT code's structures for 81 cases, VASP's barriers and energies differed from that code's by a mean 0.016 eV in r²SCAN+rVV10 (1.4% of their mean size), by 0.009 eV or less in HSE06-D3(BJ) and RPBE (under 1%), and by 0.031 eV in rev-vdW-DF2 (3%). In the 38 quickest of 64 cases that were repeated whole, r²SCAN+rVV10's values differed by a median 0.013 eV (1%). But three of those searches ended with another path or site, and had values up to fourfold, or 1.5 eV, apart. RPBE has no dispersion term, so can put a state that dispersion binds, as it does a large adsorbed molecule, far too high. The methods' agreement is therefore also counted without it."], "members": [{"member": "AlH₃(NEtMe₂)", "note": "Its own record lists a doubt.", "r²SCAN+rVV10": 0.59, "HSE06-D3(BJ)": 0.67, "rev-vdW-DF2": 0.58, "RPBE": 0.75}, {"member": "AlH₃(NMe₃)", "note": "Its own record lists a doubt.", "r²SCAN+rVV10": 0.47, "HSE06-D3(BJ)": 0.5, "rev-vdW-DF2": 0.48, "RPBE": 0.6}], "agreement": {"margin": 0.03, "all methods but RPBE": {"on_each_member's_sign": {"agree": 2, "disagree": 0}, "on_each_pair's_order": {"agree": 1, "disagree": 0}}, "all methods": {"on_each_member's_sign": {"agree": 2, "disagree": 0}, "on_each_pair's_order": {"agree": 1, "disagree": 0}}, "HSE06-D3(BJ) against r²SCAN+rVV10": {"on_each_member's_sign": {"agree": 2, "disagree": 0}, "on_each_pair's_order": {"agree": 1, "disagree": 0}, "mean_difference": 0.055, "mean_absolute_difference_as_percent_of_the_mean_size": 10.4, "mean_absolute_difference_in_changes_between_members_as_percent_of_their_mean_size": 41.7}, "rev-vdW-DF2 against r²SCAN+rVV10": {"on_each_member's_sign": {"agree": 2, "disagree": 0}, "on_each_pair's_order": {"agree": 1, "disagree": 0}, "mean_difference": 0.0, "mean_absolute_difference_as_percent_of_the_mean_size": 1.9, "mean_absolute_difference_in_changes_between_members_as_percent_of_their_mean_size": 16.7}, "RPBE against r²SCAN+rVV10": {"on_each_member's_sign": {"agree": 2, "disagree": 0}, "on_each_pair's_order": {"agree": 1, "disagree": 0}, "mean_difference": 0.145, "mean_absolute_difference_as_percent_of_the_mean_size": 27.4, "mean_absolute_difference_in_changes_between_members_as_percent_of_their_mean_size": 25.0}}}, {"quantity": "the saddle's energy from the gas, in eV", "methods_and_checks": ["Plane-wave PAW DFT on slabs in VASP 6.6.1, with no zero-point terms. A learned potential proposed the structures, r²SCAN+rVV10 converged them, and any other method is a single point on those. This sort of step missed our check against measurements. Against 4 measured apparent activation energies, of silanes with silica's OH and of water with Al–CH₃, with zero-point terms added, r²SCAN+rVV10 was off by 0.27 eV on average (31% of their mean size), and too low in 2. On the same structures the error was 0.26 eV (30%) in HSE06-D3(BJ), 0.28 eV (33%) in rev-vdW-DF2, 0.48 eV (56%) in RPBE. Of 5 differences over 0.3 eV between those cases, r²SCAN+rVV10 had the right sign in 3, and was off by 0.45 eV (55%) on average. One reference was measured in supercritical CO₂, and one is our slope through two measured rates. No barrier of a metal precursor, or on a nitride, was checked. As a rough test of energies, one molecule's ligand exchanges in r²SCAN+rVV10 released this share of a whole cycle's measured heat, which includes the film's condensation: 72% for Al₂O₃. These checks, and any counts of repeated searches, are from calculations in our DFT code, another code. On our DFT code's structures for 81 cases, VASP's barriers and energies differed from that code's by a mean 0.016 eV in r²SCAN+rVV10 (1.4% of their mean size), by 0.009 eV or less in HSE06-D3(BJ) and RPBE (under 1%), and by 0.031 eV in rev-vdW-DF2 (3%). In the 38 quickest of 64 cases that were repeated whole, r²SCAN+rVV10's values differed by a median 0.013 eV (1%). But three of those searches ended with another path or site, and had values up to fourfold, or 1.5 eV, apart. RPBE has no dispersion term, so can put a state that dispersion binds, as it does a large adsorbed molecule, far too high. The methods' agreement is therefore also counted without it."], "members": [{"member": "AlH₃(NEtMe₂)", "note": "Its own record lists a doubt.", "r²SCAN+rVV10": -0.18, "HSE06-D3(BJ)": -0.02, "rev-vdW-DF2": -0.14, "RPBE": 0.5}, {"member": "AlH₃(NMe₃)", "note": "Its own record lists a doubt.", "r²SCAN+rVV10": -0.26, "HSE06-D3(BJ)": -0.11, "rev-vdW-DF2": -0.2, "RPBE": 0.38}], "agreement": {"margin": 0.03, "all methods but RPBE": {"on_each_member's_sign": {"agree": 1, "disagree": 0, "too_close_to_tell": 1}, "on_each_pair's_order": {"agree": 1, "disagree": 0}}, "all methods": {"on_each_member's_sign": {"agree": 0, "disagree": 2}, "on_each_pair's_order": {"agree": 1, "disagree": 0}}, "HSE06-D3(BJ) against r²SCAN+rVV10": {"on_each_member's_sign": {"agree": 1, "disagree": 0, "too_close_to_tell": 1}, "on_each_pair's_order": {"agree": 1, "disagree": 0}, "mean_difference": 0.155, "mean_absolute_difference_as_percent_of_the_mean_size": 70.5, "mean_absolute_difference_in_changes_between_members_as_percent_of_their_mean_size": 12.5}, "rev-vdW-DF2 against r²SCAN+rVV10": {"on_each_member's_sign": {"agree": 2, "disagree": 0}, "on_each_pair's_order": {"agree": 1, "disagree": 0}, "mean_difference": 0.05, "mean_absolute_difference_as_percent_of_the_mean_size": 22.7, "mean_absolute_difference_in_changes_between_members_as_percent_of_their_mean_size": 25.0}, "RPBE against r²SCAN+rVV10": {"on_each_member's_sign": {"agree": 0, "disagree": 2}, "on_each_pair's_order": {"agree": 1, "disagree": 0}, "mean_difference": 0.66, "mean_absolute_difference_as_percent_of_the_mean_size": 300.0, "mean_absolute_difference_in_changes_between_members_as_percent_of_their_mean_size": 50.0}}}, {"quantity": "the adsorption energy, in eV", "methods_and_checks": ["Plane-wave PAW DFT on slabs in VASP 6.6.1, with no zero-point terms. A learned potential proposed the structures, r²SCAN+rVV10 converged them, and any other method is a single point on those. This sort of step missed our check against measurements. Against 4 measured apparent activation energies, of silanes with silica's OH and of water with Al–CH₃, with zero-point terms added, r²SCAN+rVV10 was off by 0.27 eV on average (31% of their mean size), and too low in 2. On the same structures the error was 0.26 eV (30%) in HSE06-D3(BJ), 0.28 eV (33%) in rev-vdW-DF2, 0.48 eV (56%) in RPBE. Of 5 differences over 0.3 eV between those cases, r²SCAN+rVV10 had the right sign in 3, and was off by 0.45 eV (55%) on average. One reference was measured in supercritical CO₂, and one is our slope through two measured rates. No barrier of a metal precursor, or on a nitride, was checked. As a rough test of energies, one molecule's ligand exchanges in r²SCAN+rVV10 released this share of a whole cycle's measured heat, which includes the film's condensation: 72% for Al₂O₃. These checks, and any counts of repeated searches, are from calculations in our DFT code, another code. On our DFT code's structures for 81 cases, VASP's barriers and energies differed from that code's by a mean 0.016 eV in r²SCAN+rVV10 (1.4% of their mean size), by 0.009 eV or less in HSE06-D3(BJ) and RPBE (under 1%), and by 0.031 eV in rev-vdW-DF2 (3%). In the 38 quickest of 64 cases that were repeated whole, r²SCAN+rVV10's values differed by a median 0.013 eV (1%). But three of those searches ended with another path or site, and had values up to fourfold, or 1.5 eV, apart. RPBE has no dispersion term, so can put a state that dispersion binds, as it does a large adsorbed molecule, far too high. The methods' agreement is therefore also counted without it."], "members": [{"member": "AlH₃(NEtMe₂)", "note": "Its own record lists a doubt.", "r²SCAN+rVV10": -0.77, "HSE06-D3(BJ)": -0.69, "rev-vdW-DF2": -0.72, "RPBE": -0.24}, {"member": "AlH₃(NMe₃)", "note": "Its own record lists a doubt.", "r²SCAN+rVV10": -0.74, "HSE06-D3(BJ)": -0.61, "rev-vdW-DF2": -0.68, "RPBE": -0.21}], "agreement": {"margin": 0.03, "all methods but RPBE": {"on_each_member's_sign": {"agree": 2, "disagree": 0}, "on_each_pair's_order": {"agree": 0, "disagree": 0, "too_close_to_tell": 1}}, "all methods": {"on_each_member's_sign": {"agree": 2, "disagree": 0}, "on_each_pair's_order": {"agree": 0, "disagree": 0, "too_close_to_tell": 1}}, "HSE06-D3(BJ) against r²SCAN+rVV10": {"on_each_member's_sign": {"agree": 2, "disagree": 0}, "on_each_pair's_order": {"agree": 0, "disagree": 0, "too_close_to_tell": 1}, "mean_difference": 0.105, "mean_absolute_difference_as_percent_of_the_mean_size": 13.9, "mean_absolute_difference_in_changes_between_members_as_percent_of_their_mean_size": 166.7}, "rev-vdW-DF2 against r²SCAN+rVV10": {"on_each_member's_sign": {"agree": 2, "disagree": 0}, "on_each_pair's_order": {"agree": 0, "disagree": 0, "too_close_to_tell": 1}, "mean_difference": 0.055, "mean_absolute_difference_as_percent_of_the_mean_size": 7.3, "mean_absolute_difference_in_changes_between_members_as_percent_of_their_mean_size": 33.3}, "RPBE against r²SCAN+rVV10": {"on_each_member's_sign": {"agree": 2, "disagree": 0}, "on_each_pair's_order": {"agree": 0, "disagree": 0, "too_close_to_tell": 1}, "mean_difference": 0.53, "mean_absolute_difference_as_percent_of_the_mean_size": 70.2, "mean_absolute_difference_in_changes_between_members_as_percent_of_their_mean_size": 0.0}}}, {"quantity": "the reaction energy, in eV", "methods_and_checks": ["Plane-wave PAW DFT on slabs in VASP 6.6.1, with no zero-point terms. A learned potential proposed the structures, r²SCAN+rVV10 converged them, and any other method is a single point on those. This sort of step missed our check against measurements. Against 4 measured apparent activation energies, of silanes with silica's OH and of water with Al–CH₃, with zero-point terms added, r²SCAN+rVV10 was off by 0.27 eV on average (31% of their mean size), and too low in 2. On the same structures the error was 0.26 eV (30%) in HSE06-D3(BJ), 0.28 eV (33%) in rev-vdW-DF2, 0.48 eV (56%) in RPBE. Of 5 differences over 0.3 eV between those cases, r²SCAN+rVV10 had the right sign in 3, and was off by 0.45 eV (55%) on average. One reference was measured in supercritical CO₂, and one is our slope through two measured rates. No barrier of a metal precursor, or on a nitride, was checked. As a rough test of energies, one molecule's ligand exchanges in r²SCAN+rVV10 released this share of a whole cycle's measured heat, which includes the film's condensation: 72% for Al₂O₃. These checks, and any counts of repeated searches, are from calculations in our DFT code, another code. On our DFT code's structures for 81 cases, VASP's barriers and energies differed from that code's by a mean 0.016 eV in r²SCAN+rVV10 (1.4% of their mean size), by 0.009 eV or less in HSE06-D3(BJ) and RPBE (under 1%), and by 0.031 eV in rev-vdW-DF2 (3%). In the 38 quickest of 64 cases that were repeated whole, r²SCAN+rVV10's values differed by a median 0.013 eV (1%). But three of those searches ended with another path or site, and had values up to fourfold, or 1.5 eV, apart. RPBE has no dispersion term, so can put a state that dispersion binds, as it does a large adsorbed molecule, far too high. The methods' agreement is therefore also counted without it."], "members": [{"member": "AlH₃(NEtMe₂)", "note": "Its own record lists a doubt.", "r²SCAN+rVV10": -0.98, "HSE06-D3(BJ)": -0.86, "rev-vdW-DF2": -0.93, "RPBE": -0.62}, {"member": "AlH₃(NMe₃)", "note": "Its own record lists a doubt.", "r²SCAN+rVV10": -0.99, "HSE06-D3(BJ)": -0.85, "rev-vdW-DF2": -0.94, "RPBE": -0.61}], "agreement": {"margin": 0.03, "all methods but RPBE": {"on_each_member's_sign": {"agree": 2, "disagree": 0}, "on_each_pair's_order": {"agree": 0, "disagree": 0, "too_close_to_tell": 1}}, "all methods": {"on_each_member's_sign": {"agree": 2, "disagree": 0}, "on_each_pair's_order": {"agree": 0, "disagree": 0, "too_close_to_tell": 1}}, "HSE06-D3(BJ) against r²SCAN+rVV10": {"on_each_member's_sign": {"agree": 2, "disagree": 0}, "on_each_pair's_order": {"agree": 0, "disagree": 0, "too_close_to_tell": 1}, "mean_difference": 0.13, "mean_absolute_difference_as_percent_of_the_mean_size": 13.2, "mean_absolute_difference_in_changes_between_members_as_percent_of_their_mean_size": null}, "rev-vdW-DF2 against r²SCAN+rVV10": {"on_each_member's_sign": {"agree": 2, "disagree": 0}, "on_each_pair's_order": {"agree": 0, "disagree": 0, "too_close_to_tell": 1}, "mean_difference": 0.05, "mean_absolute_difference_as_percent_of_the_mean_size": 5.1, "mean_absolute_difference_in_changes_between_members_as_percent_of_their_mean_size": null}, "RPBE against r²SCAN+rVV10": {"on_each_member's_sign": {"agree": 2, "disagree": 0}, "on_each_pair's_order": {"agree": 0, "disagree": 0, "too_close_to_tell": 1}, "mean_difference": 0.37, "mean_absolute_difference_as_percent_of_the_mean_size": 37.6, "mean_absolute_difference_in_changes_between_members_as_percent_of_their_mean_size": null}}}]}